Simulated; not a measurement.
{"formula": "RbBaPSe4", "space_group": "P2_1/m", "property": "effective masses", "method": {"name": "r²SCAN+rVV10 without spin–orbit coupling or phonons, as the bare bands' conductivity masses, averaged over each edge's carriers at 300 K", "program": "The DFT code and BoltzTraP2 26.3.1", "known_error": "In our tests against HSE06 with spin–orbit coupling, r²SCAN's mean masses were 8% off for the electrons of 12 semiconductors and 13% off for the holes of nine, which were mostly too light."}, "notes": ["A carrier's mass is the harmonic mean over directions.", "The distance to the next band is the least at one k-point, among the states within 0.1 eV of the edge.", "Coordinates of k are in the reciprocal axes of the conventional cell.", "The remaining notes are on the crystal's structure and ground state.", "The gap in r²SCAN+rVV10 is typically 20 to 30% too narrow, by our tests."], "values": {"electron_mass_mₑ": 0.83, "electron_masses_by_direction_mₑ": {"along b": 0.52, "at 2° from [10−1]": 0.93, "at 18° from [101]": 1.7}, "electron_density_of_states_mass_mₑ": 0.89, "effective_density_of_conduction_states_at_300_K_per_cm3": 2.1e+19, "conduction_bottom_at": "zone-boundary point k = (0.5, 0, 0)", "distance_to_the_next_conduction_band_eV": 0.45, "hole_mass_mₑ": 0.9, "hole_masses_by_direction_mₑ": {"along b": 0.34, "at 2° from a": 2.8, "at 2° from the normal to the ab plane": 16}, "hole_density_of_states_mass_mₑ": 2.0, "effective_density_of_valence_states_at_300_K_per_cm3": 7e+19, "valence_top_at": "zone-boundary point k = (0.5, 0, 0)", "distance_to_the_next_valence_band_eV": 0.13}, "structure": {"cell": {"a": 6.842, "b": 7.059, "c": 9.599, "beta": 108.51}, "sites": [["Rb", "2e", 0.1869, 0.25, 0.415], ["Ba", "2e", 0.2834, 0.25, 0.9645], ["P", "2e", 0.6769, 0.25, 0.7848], ["Se", "2e", 0.8294, 0.25, 0.0287], ["Se", "2e", 0.898, 0.25, 0.6627], ["Se", "4f", 0.4783, 0.5019, 0.7328]], "relaxed_in": "r²SCAN+rVV10", "starting_structure": "a calculated one from the Open Quantum Materials Database"}, "ground_state": {"method": "r²SCAN+rVV10", "program": "dft", "energy_above_hull_meV_per_atom": 0, "magnetic_order": "none"}, "run_times": {"this_property": ["r²SCAN+rVV10 single point with band energies, 5 runs (14 atoms, 24 k-points): from 14 s (bands at 42 k-points) to 44 s (bands at 320 k-points) on 16 vCPUs (Intel Xeon), summing to 2.5 min.", "BoltzTraP2, band interpolation and Boltzmann transport (14 atoms, 5 bands, 430 irreducible k-points): 7 s on 4 vCPUs (AMD EPYC).", "Together these used 40 vCPU-minutes."]}}